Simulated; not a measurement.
{"series": "Ions by the loss of L from HfF4L (L neutral), in the gas", "what_changes": "the ligand L", "about": "These values are gathered from the members' own records, and the series may have further members that aren't given here. A pair of members is compared in the methods that have both. The methods disagree on it if two put it in opposite orders, each by more than any stated margin, and it's otherwise too close to tell if one is within that margin. Signs are counted likewise. A percentage is null where the mean size is within the margin. Agreement between methods doesn't show that they're right.", "quantities": [{"quantity": "the threshold at 0 K of dissociative ionisation, in eV", "methods_and_checks": ["A threshold is the least energy that an electron has to bring for the parts at rest, with no barrier or resonance calculated, and a negative one means that the step gives out energy. Single points in PySCF, in a triple-zeta basis with diffuse functions (quadruple zeta for CCSD(T)), on ωB97X-D3(BJ) structures, with a shared spin–orbit shift and, unless the value is vertical, zero-point energy. A member may never have been made. Each ion has the lowest form that any start reached. Other isomers weren't searched for, and may lie lower. The check that follows covers only the members that are marked as within it. On 16 measured thresholds of dissociative ionisation (of halomethanes, three hydrides and three carbonyls), ωB97M-V is off by a mean of 0.25 eV (2.1%), which passes the limit of 3% that was set beforehand, as do its trends."], "members": [{"member": "e⁻ + HfF4(C2H4) → HfF4⁺ + C2H4 + 2 e⁻ (L = C2H4, ethylene)", "ωB97M-V": 14.4, "PBE0-D3(BJ)": 14.2, "r²SCAN-D4": 14.08, "B2GP-PLYP-D3(BJ)": 14.63, "CCSD(T)": 14.66}, {"member": "e⁻ + HfF4(CO) → HfF4⁺ + CO + 2 e⁻ (L = CO, carbonyl)", "ωB97M-V": 14.33, "PBE0-D3(BJ)": 14.17, "r²SCAN-D4": 14.04, "B2GP-PLYP-D3(BJ)": 14.6, "CCSD(T)": 14.63}, {"member": "e⁻ + HfF4(PH3) → HfF4⁺ + PH3 + 2 e⁻ (L = PH3, phosphine)", "ωB97M-V": 14.43, "PBE0-D3(BJ)": 14.28, "r²SCAN-D4": 14.13, "B2GP-PLYP-D3(BJ)": 14.76, "CCSD(T)": 14.74}, {"member": "e⁻ + HfF4(PMe3) → HfF4⁺ + PMe3 + 2 e⁻ (L = PMe3, trimethylphosphine)", "ωB97M-V": 14.93, "PBE0-D3(BJ)": 14.81, "r²SCAN-D4": 14.65, "B2GP-PLYP-D3(BJ)": 15.28}, {"member": "e⁻ + HfF4(AsH3) → HfF4⁺ + AsH3 + 2 e⁻ (L = AsH3, arsine)", "ωB97M-V": 14.35, "PBE0-D3(BJ)": 14.18, "r²SCAN-D4": 14.02, "B2GP-PLYP-D3(BJ)": 14.68, "CCSD(T)": 14.64}, {"member": "e⁻ + HfF4(NH3) → HfF4⁺ + NH3 + 2 e⁻ (L = NH3, ammine)", "ωB97M-V": 15.06, "PBE0-D3(BJ)": 14.85, "r²SCAN-D4": 14.73, "B2GP-PLYP-D3(BJ)": 15.31, "CCSD(T)": 15.36}, {"member": "e⁻ + HfF4(NHMe2) → HfF4⁺ + HNMe2 + 2 e⁻ (L = NHMe2, dimethylamine)", "ωB97M-V": 15.25, "PBE0-D3(BJ)": 15.01, "r²SCAN-D4": 14.91, "B2GP-PLYP-D3(BJ)": 15.53}, {"member": "e⁻ + HfF4(NMe3) → HfF4⁺ + NMe3 + 2 e⁻ (L = NMe3, trimethylamine)", "ωB97M-V": 15.28, "PBE0-D3(BJ)": 15.01, "r²SCAN-D4": 14.92, "B2GP-PLYP-D3(BJ)": 15.58}, {"member": "e⁻ + HfF4(py) → HfF4⁺ + pyridine + 2 e⁻ (L = py, pyridine)", "ωB97M-V": 15.17, "PBE0-D3(BJ)": 14.94, "r²SCAN-D4": 14.83, "B2GP-PLYP-D3(BJ)": 15.46}, {"member": "e⁻ + HfF4(NCMe) → HfF4⁺ + MeCN + 2 e⁻ (L = NCMe, acetonitrile)", "ωB97M-V": 14.85, "PBE0-D3(BJ)": 14.65, "r²SCAN-D4": 14.53, "B2GP-PLYP-D3(BJ)": 15.12, "CCSD(T)": 15.15}, {"member": "e⁻ + HfF4(OH2) → HfF4⁺ + H2O + 2 e⁻ (L = OH2, aqua)", "ωB97M-V": 14.79, "PBE0-D3(BJ)": 14.55, "r²SCAN-D4": 14.46, "B2GP-PLYP-D3(BJ)": 15.01, "CCSD(T)": 15.08}, {"member": "e⁻ + HfF4(OMe2) → HfF4⁺ + Me2O + 2 e⁻ (L = OMe2, dimethyl ether)", "ωB97M-V": 14.96, "PBE0-D3(BJ)": 14.69, "r²SCAN-D4": 14.61, "B2GP-PLYP-D3(BJ)": 15.23}, {"member": "e⁻ + HfF4(thf) → HfF4⁺ + THF + 2 e⁻ (L = thf, tetrahydrofuran)", "ωB97M-V": 15.1, "PBE0-D3(BJ)": 14.83, "r²SCAN-D4": 14.75, "B2GP-PLYP-D3(BJ)": 15.38}, {"member": "e⁻ + HfF4(SMe2) → HfF4⁺ + Me2S + 2 e⁻ (L = SMe2, dimethyl sulfide)", "ωB97M-V": 14.8, "PBE0-D3(BJ)": 14.62, "r²SCAN-D4": 14.5, "B2GP-PLYP-D3(BJ)": 15.11}], "agreement": {"margin": 0.05, "all methods": {"on_each_member's_sign": {"agree": 14, "disagree": 0}, "on_each_pair's_order": {"agree": 79, "disagree": 0, "too_close_to_tell": 12}}, "PBE0-D3(BJ) against ωB97M-V": {"on_each_member's_sign": {"agree": 14, "disagree": 0}, "on_each_pair's_order": {"agree": 79, "disagree": 0, "too_close_to_tell": 12}, "mean_difference": -0.208, "mean_absolute_difference_as_percent_of_the_mean_size": 1.4, "mean_absolute_difference_in_changes_between_members_as_percent_of_their_mean_size": 14.4}, "r²SCAN-D4 against ωB97M-V": {"on_each_member's_sign": {"agree": 14, "disagree": 0}, "on_each_pair's_order": {"agree": 82, "disagree": 0, "too_close_to_tell": 9}, "mean_difference": -0.324, "mean_absolute_difference_as_percent_of_the_mean_size": 2.2, "mean_absolute_difference_in_changes_between_members_as_percent_of_their_mean_size": 7.2}, "B2GP-PLYP-D3(BJ) against ωB97M-V": {"on_each_member's_sign": {"agree": 14, "disagree": 0}, "on_each_pair's_order": {"agree": 81, "disagree": 0, "too_close_to_tell": 10}, "mean_difference": 0.284, "mean_absolute_difference_as_percent_of_the_mean_size": 1.9, "mean_absolute_difference_in_changes_between_members_as_percent_of_their_mean_size": 11.2}, "CCSD(T) against ωB97M-V": {"on_each_member's_sign": {"agree": 7, "disagree": 0}, "on_each_pair's_order": {"agree": 17, "disagree": 0, "too_close_to_tell": 4}, "mean_difference": 0.293, "mean_absolute_difference_as_percent_of_the_mean_size": 2.0, "mean_absolute_difference_in_changes_between_members_as_percent_of_their_mean_size": 5.0}}}, {"quantity": "the threshold at 0 K of dissociative attachment, with the electron on what remains, in eV", "methods_and_checks": ["A threshold is the least energy that an electron has to bring for the parts at rest, with no barrier or resonance calculated, and a negative one means that the step gives out energy. Single points in PySCF, in a triple-zeta basis with diffuse functions (quadruple zeta for CCSD(T)), on ωB97X-D3(BJ) structures, with a shared spin–orbit shift and, unless the value is vertical, zero-point energy. A member may never have been made. Each ion has the lowest form that any start reached. Other isomers weren't searched for, and may lie lower. Thresholds of attachment aren't checked against measurements."], "members": [{"member": "e⁻ + HfF4(C2H4) → HfF4⁻ + C2H4 (L = C2H4, ethylene)", "ωB97M-V": -0.02, "PBE0-D3(BJ)": -0.08, "r²SCAN-D4": -0.07, "B2GP-PLYP-D3(BJ)": -0.02, "CCSD(T)": -0.08}, {"member": "e⁻ + HfF4(CO) → HfF4⁻ + CO (L = CO, carbonyl)", "ωB97M-V": -0.08, "PBE0-D3(BJ)": -0.11, "r²SCAN-D4": -0.11, "B2GP-PLYP-D3(BJ)": -0.06, "CCSD(T)": -0.12}, {"member": "e⁻ + HfF4(PH3) → HfF4⁻ + PH3 (L = PH3, phosphine)", "ωB97M-V": 0.01, "PBE0-D3(BJ)": 0.0, "r²SCAN-D4": -0.02, "B2GP-PLYP-D3(BJ)": 0.1, "CCSD(T)": 0.0}, {"member": "e⁻ + HfF4(PMe3) → HfF4⁻ + PMe3 (L = PMe3, trimethylphosphine)", "ωB97M-V": 0.52, "PBE0-D3(BJ)": 0.54, "r²SCAN-D4": 0.5, "B2GP-PLYP-D3(BJ)": 0.62}, {"member": "e⁻ + HfF4(AsH3) → HfF4⁻ + AsH3 (L = AsH3, arsine)", "ωB97M-V": -0.07, "PBE0-D3(BJ)": -0.1, "r²SCAN-D4": -0.13, "B2GP-PLYP-D3(BJ)": 0.03, "CCSD(T)": -0.11}, {"member": "e⁻ + HfF4(NH3) → HfF4⁻ + NH3 (L = NH3, ammine)", "ωB97M-V": 0.65, "PBE0-D3(BJ)": 0.57, "r²SCAN-D4": 0.57, "B2GP-PLYP-D3(BJ)": 0.65, "CCSD(T)": 0.62}, {"member": "e⁻ + HfF4(NHMe2) → HfF4⁻ + HNMe2 (L = NHMe2, dimethylamine)", "ωB97M-V": 0.84, "PBE0-D3(BJ)": 0.73, "r²SCAN-D4": 0.76, "B2GP-PLYP-D3(BJ)": 0.88}, {"member": "e⁻ + HfF4(NMe3) → HfF4⁻ + NMe3 (L = NMe3, trimethylamine)", "ωB97M-V": 0.87, "PBE0-D3(BJ)": 0.73, "r²SCAN-D4": 0.76, "B2GP-PLYP-D3(BJ)": 0.92}, {"member": "e⁻ + HfF4(py) → HfF4⁻ + pyridine (L = py, pyridine)", "ωB97M-V": 0.75, "PBE0-D3(BJ)": 0.66, "r²SCAN-D4": 0.68, "B2GP-PLYP-D3(BJ)": 0.8}, {"member": "e⁻ + HfF4(NCMe) → HfF4⁻ + MeCN (L = NCMe, acetonitrile)", "ωB97M-V": 0.44, "PBE0-D3(BJ)": 0.37, "r²SCAN-D4": 0.38, "B2GP-PLYP-D3(BJ)": 0.46, "CCSD(T)": 0.41}, {"member": "e⁻ + HfF4(OH2) → HfF4⁻ + H2O (L = OH2, aqua)", "ωB97M-V": 0.37, "PBE0-D3(BJ)": 0.28, "r²SCAN-D4": 0.31, "B2GP-PLYP-D3(BJ)": 0.36, "CCSD(T)": 0.33}, {"member": "e⁻ + HfF4(OMe2) → HfF4⁻ + Me2O (L = OMe2, dimethyl ether)", "ωB97M-V": 0.55, "PBE0-D3(BJ)": 0.41, "r²SCAN-D4": 0.46, "B2GP-PLYP-D3(BJ)": 0.58}, {"member": "e⁻ + HfF4(thf) → HfF4⁻ + THF (L = thf, tetrahydrofuran)", "ωB97M-V": 0.69, "PBE0-D3(BJ)": 0.55, "r²SCAN-D4": 0.59, "B2GP-PLYP-D3(BJ)": 0.73}, {"member": "e⁻ + HfF4(SMe2) → HfF4⁻ + Me2S (L = SMe2, dimethyl sulfide)", "ωB97M-V": 0.39, "PBE0-D3(BJ)": 0.34, "r²SCAN-D4": 0.35, "B2GP-PLYP-D3(BJ)": 0.45}], "agreement": {"margin": 0.05, "all methods": {"on_each_member's_sign": {"agree": 11, "disagree": 0, "too_close_to_tell": 3}, "on_each_pair's_order": {"agree": 79, "disagree": 0, "too_close_to_tell": 12}}, "PBE0-D3(BJ) against ωB97M-V": {"on_each_member's_sign": {"agree": 12, "disagree": 0, "too_close_to_tell": 2}, "on_each_pair's_order": {"agree": 79, "disagree": 0, "too_close_to_tell": 12}, "mean_difference": -0.0729, "mean_absolute_difference_as_percent_of_the_mean_size": 17.0, "mean_absolute_difference_in_changes_between_members_as_percent_of_their_mean_size": 14.9}, "r²SCAN-D4 against ωB97M-V": {"on_each_member's_sign": {"agree": 12, "disagree": 0, "too_close_to_tell": 2}, "on_each_pair's_order": {"agree": 82, "disagree": 0, "too_close_to_tell": 9}, "mean_difference": -0.0629, "mean_absolute_difference_as_percent_of_the_mean_size": 14.1, "mean_absolute_difference_in_changes_between_members_as_percent_of_their_mean_size": 8.2}, "B2GP-PLYP-D3(BJ) against ωB97M-V": {"on_each_member's_sign": {"agree": 11, "disagree": 0, "too_close_to_tell": 3}, "on_each_pair's_order": {"agree": 81, "disagree": 0, "too_close_to_tell": 10}, "mean_difference": 0.0421, "mean_absolute_difference_as_percent_of_the_mean_size": 9.8, "mean_absolute_difference_in_changes_between_members_as_percent_of_their_mean_size": 10.6}, "CCSD(T) against ωB97M-V": {"on_each_member's_sign": {"agree": 5, "disagree": 0, "too_close_to_tell": 2}, "on_each_pair's_order": {"agree": 17, "disagree": 0, "too_close_to_tell": 4}, "mean_difference": -0.0357, "mean_absolute_difference_as_percent_of_the_mean_size": 15.2, "mean_absolute_difference_in_changes_between_members_as_percent_of_their_mean_size": 5.0}}}]}